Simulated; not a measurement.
{"formula": "HfZnGa6", "space_group": "P4/mmm", "property": "orbital make-up of the electronic states", "method": {"name": "r²SCAN, with Löwdin's projections of the states", "program": "our DFT code", "known_error": "In our tests on 61 crystals, our DFT code and VASP agreed within 0.05 eV on a centre and 1 point on a share nine times in ten, but another choice of orbitals often changes a share by 10 to 60% of itself, and typically moves a centre by 0.1 eV, or by 0.3 for an early metal's d and 0.7 for a metal's p."}, "notes": ["Our DFT code projects the states on free atoms' orbitals, made orthogonal by Löwdin's method, and our own script averages over energy, so counts and shares are approximate.", "A shell's centre is the mean energy of the middle 80% of its filled states, over all its element's atoms, and its marks are the means around their 10% and 90% points. Its count includes its share of the bonds, so a formally empty shell has one too.", "In our tests against measurement (in arXiv:1505.05245 and arXiv:2007.11150), r²SCAN put the d states of Zn and Cd 1.6 to 3.2 eV too high.", "Energies are from the Fermi level, and states are counted down to −17 eV. A shell may have gaps between its marks, so its centre is a mean and needn't be a level. Weight in a distant band can pull a mark far out, and the centre too.", "Densities of states are of both spins, and are converged to about 5%, except beside narrow peaks and in dips. Those at the Fermi level are averaged over about 0.1 eV, so beside a steep edge they take in its tail.", "The rest of the states lies in shells that aren't named, such as most elements' outer s, or in no orbital, as between the atoms. Most metals' empty p shells aren't projected on, so their neighbours' counts and shares take in part of that weight.", "These states are calculated without spin–orbit coupling, which would split Hf 5d."], "structure": {"cell": {"a": 5.868, "c": 3.89}, "sites": [["Hf", "1a", 0, 0, 0], ["Zn", "1c", 0.5, 0.5, 0], ["Ga", "2f", 0, 0.5, 0], ["Ga", "4k", 0.2594, 0.2594, 0.5]], "relaxed_in": "r²SCAN", "starting_structure": "a calculated one from the Alexandria database"}, "values": {"filled_shells": {"Hf 5d": {"electrons_per_atom": 3.3, "centre_eV": -2.47, "lower_mark_eV": -6.6, "upper_mark_eV": -0.3}, "Zn 3d": {"electrons_per_atom": 10.0, "centre_eV": -7.76, "lower_mark_eV": -8.0, "upper_mark_eV": -7.2}, "Ga 4s": {"electrons_per_atom": 1.1, "centre_eV": -6.04, "lower_mark_eV": -10.3, "upper_mark_eV": -1.5}, "Ga 4p": {"electrons_per_atom": 2.1, "centre_eV": -4.16, "lower_mark_eV": -9.2, "upper_mark_eV": -0.8}}, "states_at_the_fermi_level_per_eV_per_atom": 0.36, "mean_states_per_eV_per_atom_in_ranges_from_the_fermi_level": {"−1.5 to 0 eV": 0.42, "−0.3 to 0 eV": 0.41, "0 to 0.3 eV": 0.32, "0 to 1.5 eV": 0.34}, "shares_at_the_fermi_level_percent": {"Ga 4p": 44, "Hf 5d": 31, "Ga 4s": 16, "the rest": 9}, "states_at_the_fermi_level_per_eV_per_atom_of_its_element": {"Hf 5d": 0.91, "Zn 3d": 0.01, "Ga 4s": 0.076, "Ga 4p": 0.21}}, "ground_state": {"method": "r²SCAN", "program": "our DFT code", "energy_above_hull_meV_per_atom": 116, "magnetic_order": "none"}, "notes_on_the_results": {"notes": ["Within 1.5 eV of the Fermi level the density of states, per eV and atom and averaged over about 0.1 eV, is highest (0.48) at −1.15 eV. Within 1.5 eV of the Fermi level it is lowest (0.29) at +0.80 eV."]}, "run_times": {"this_property": ["Our DFT code, r²SCAN single point with density of states (8 atoms, 324 k-points, 2,057-point k-mesh for the density of states): 39 s on 4 vCPUs (AMD EPYC)."]}}